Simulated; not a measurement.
{"formula": "DyCuGe", "space_group": "P6_3mc", "property": "sound speeds, the Debye temperature, and rough estimates of the thermal conductivity", "method": {"name": "Christoffel's equation for sound, starting from the crystal as relaxed in optB86b-vdW", "program": "VASP 6.6.1", "run_in": "optB86b-vdW", "by_quantity": ["Debye temperature, longitudinal speed of sound, transverse speed of sound: optB86b-vdW, from the elastic constants"], "in_general": "The elastic constants, from strained cells in the ground state's own method, give the speeds and the Debye temperature. Cahill's model gives the conductivity of a glass, and Slack's formula a rough one for the crystal, with no scattering calculated and the anharmonicity guessed from Poisson's ratio. In our test on 51 measured crystals, with r²SCAN's elastic constants, Slack's was typically off by a factor of 2.6, either way. The ground state's own program gives the stresses. Our own scripts fit the elastic constants to them, and apply the published formulas.", "caveats": ["Our PAW files hold the 4f electrons of Dy in the core, as those of a trivalent ion, so its 4f moments and levels are left out unless a method treats that shell by name."]}, "values": {"longitudinal_sound_speed_of_a_polycrystal_in_km/s": 4.44, "shear_sound_speed_of_a_polycrystal_in_km/s": 2.59, "Debye_mean_of_the_sound_speeds_in_km/s": 2.85, "highest_sound_speed_in_any_direction_in_km/s": 4.73, "lowest_sound_speed_in_any_direction_in_km/s": 2.08, "acoustic_impedance_of_a_polycrystal_in_MRayl": 39.6, "Debye_temperature_from_the_elastic_constants_in_K": 320, "least_lattice_thermal_conductivity_at_300_K_by_Cahill's_model_in_W/(m_K)": 0.71, "lattice_thermal_conductivity_at_300_K_by_Slack's_formula_in_W/(m_K)": null}, "structure": {"cell": {"a": 4.235, "c": 7.155}, "sites": [["Dy", "2a", 0, 0, 0], ["Cu", "2b", "1/3", "2/3", 0.2173], ["Ge", "2b", "1/3", "2/3", 0.7745]], "relaxed_in": "optB86b-vdW", "starting_structure": "a calculated one from the Materials Project"}, "notes_on_the_results": {"notes": ["Sound, from the elastic constants by VASP's optB86b-vdW: in a polycrystal 4.44 km/s lengthwise and 2.59 in shear, from a bulk modulus of 95.9 GPa, a shear modulus of 59.9 GPa and a density of 8.93 g/cm³. Its acoustic impedance is 39.6 MRayl.", "The three waves' speeds in km/s are 4.70, 2.90 and 2.69 along a; 3.47, 2.90 and 2.90 along c. Over all directions they range from 2.08 to 4.73.", "Debye temperature: 320 K, from a mean speed of 2.85 km/s, which is over the single crystal's directions and weights the slowest waves most.", "Cahill's model gives 0.71 W/(m K) at 300 K for the conductivity that its lattice would have as a glass, which is roughly the least that it could have.", "In optB86b-vdW it is a metal, whose electrons carry and scatter heat, so Slack's estimate is left out."]}, "run_times": {"this_calculation": ["The learned potential PET-OMat, finite-difference Hessian to precondition DFT's relaxation, 4 runs (6 atoms): 10 to 14 s each on 4 vCPUs (Intel Xeon), summing to 49 s.", "VASP, optB86b-vdW relaxation in a fixed cell for the elastic constants, 4 runs (6 atoms, 2,560 k-points): from 5.7 min to 27 min (both of those: 3 steps) on 16 vCPUs, summing to 53 min.", "Together these used 14 vCPU-hours."]}}